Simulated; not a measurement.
{"formula": "HgPdS2", "space_group": "C2/c", "property": "Bader charges", "method": {"name": "r²SCAN+rVV10, with Bader's analysis of the density", "program": "our DFT code", "known_error": "In our tests on over 100 crystals, our DFT code's and VASP's mean charges of an element differed by 0.01 e in the median, and by about 0.3 e at most, in perchlorates, where our DFT code's match a calculation with all the electrons."}, "notes": ["A Bader charge is not an oxidation state: in a salt it's usually smaller, and in an alloy it also counts how the atoms share the space.", "Our own script averages the atoms' charges, and gives any maximum of the density on a bond between two like atoms of a non-metal or metalloid to those atoms.", "The values leave out spin–orbit coupling.", "The remaining notes are on the crystal's structure and ground state.", "The gap in r²SCAN+rVV10 is typically 20 to 30% too narrow, by our tests."], "values": {"mean_charges_e": {"Hg": 0.53, "Pd": 0.34, "S": -0.44}, "mean_basin_volumes_Å3": {"Hg": 25.7, "Pd": 19.6, "S": 24.9}}, "structure": {"cell": {"a": 5.58, "b": 11.936, "c": 5.942, "beta": 106.15}, "sites": [["Hg", "4e", 0, 0.1097, 0.25], ["Pd", "4e", 0, 0.7501, 0.25], ["S", "8f", 0.2562, 0.1172, 0.993]], "relaxed_in": "r²SCAN+rVV10", "starting_structure": "a calculated one from the Alexandria database"}, "ground_state": {"method": "r²SCAN+rVV10", "program": "our DFT code", "energy_above_hull_meV_per_atom": 66, "magnetic_order": "none"}, "run_times": {"this_property": ["Our DFT code, r²SCAN+rVV10 single point with Bader charges (8 atoms, 240 k-points): 42 s on 4 vCPUs (Intel Xeon)."]}}